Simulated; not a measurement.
{"formula": "Eu2PdH4", "space_group": "Pnma", "property": "surface energy and band edges", "of": {"face": "(0 1 0)", "termination": "H, with Eu2PdH2 at 1.21 Å beneath it as cut"}, "method": {"name": "r²SCAN on a slab, with HSE06 for the band edges that are marked so", "program": "our DFT code", "known_error": "Magnets with a gap are untested, and on ten faces of other crystals ionisation energies were on average 0.8 eV too low in r²SCAN and 0.4 eV off in HSE06, and up to 1.7 and 1.1 too low."}, "notes": ["The slab was started in the crystal's magnetic order, and no other was tried at the face.", "The moments are sizes, for each element's outermost atoms, however deep those lie. Each is within a sphere whose radius is about 0.4 of its atom's shortest bond, so a change in that bond at the face changes the value by that alone.", "The slab's atoms weren't shaken in DFT, so any distortion that orders the orbitals at the face may have been missed. In our tests with a U on six faces whose ions have a choice of orbitals, shaking lowered two surface energies, by 12 and 23%.", "The slab is bare and stoichiometric. A learned potential (PET-OMat) chose its cut and starting positions, from which r²SCAN relaxed it, with its middle held. A reconstruction may have been missed.", "The remaining notes are on the crystal's structure and ground state.", "r²SCAN can make the volume of a compound of divalent Eu 5% too small.", "r²SCAN puts europium's filled 4f states too high, so the real gap may be much wider than r²SCAN's.", "r²SCAN can choose the wrong magnetic order, or give one to a crystal that really has none."], "structure": {"cell": {"a": 7.444, "b": 5.382, "c": 9.489}, "sites": [["Eu", "4c", 0.0093, 0.25, 0.1692], ["Eu", "4c", 0.3505, 0.25, 0.9092], ["Pd", "4c", 0.2612, 0.25, 0.5853], ["H", "4c", 0.173, 0.25, 0.4071], ["H", "4c", 0.4989, 0.25, 0.6024], ["H", "8d", 0.1758, 0.5257, 0.6571]], "relaxed_in": "r²SCAN", "starting_structure": "a measured one, of the deuterated compound, from the Crystallography Open Database", "slab": {"atoms": 84, "thickness_A": 16.1, "surface_cell": {"a": 7.44, "b": 9.49, "gamma": 90.0}}}, "values": {"surface_energy_J_per_m2": 0.61, "ionisation_energy_eV": 2.7, "electron_affinity_eV": 2.23, "ionisation_energy_hse06_eV": 3.6, "electron_affinity_hse06_eV": 1.94, "gap_at_face_eV": 0.47, "tensile_surface_stress_averaged_over_directions_N_per_m": 0.9, "outer_atoms_move_out_from_slab_middle_A": {"H": -0.02}, "moment_within_spheres_of_topmost_atoms_μB": {"Eu": 6.71}, "their_moment_within_spheres_in_the_crystal_μB": {"Eu": 6.72}}, "ground_state": {"method": "r²SCAN", "program": "our DFT code", "energy_above_hull_meV_per_atom": 26, "magnetic_order": "ferromagnetic"}, "notes_on_the_results": {"notes": ["The band edges in HSE06 rest on its gap for the crystal, of 1.66 eV. With divalent europium this gap depends on the code: VASP's is usually about 0.3 eV narrower than our DFT code's.", "The cut breaks 17.0 Eu–H (2.70 to 2.91 Å), 5.7 Eu–Eu (3.68 Å) and 5.7 Pd–H (1.75 Å) bonds per nm², besides 11.3 Eu–Pd (3.28 to 3.29 Å) and 5.7 Eu–H (3.10 Å) contacts, for the two new faces together."]}, "run_times": {"this_property": ["The learned potential PET-OMat, first guess at the structure, which DFT may not use (28 atoms): 10 s on 4 vCPUs (AMD EPYC).", "The learned potential PET-OMat, screening and relaxations of candidate slabs, 4 runs: from 73 s (at most 96 atoms, 1 face) to 6.2 min (at most 96 atoms, 10 faces) on 16 vCPUs, summing to 15 min.", "Our DFT code, r²SCAN relaxation in a fixed cell, 8 runs (spin-polarised, cell with vacuum): from 64 s (84 atoms, 15 k-points, 2 steps) to 7.0 min (56 atoms, 15 k-points, 11 steps) on 16 vCPUs (Intel Xeon), summing to 22 min.", "Our DFT code, r²SCAN single point, 18 runs (spin-polarised): from 26 s (28 atoms, 90 k-points) to 16 min (84 atoms, 66 k-points, cell with vacuum) on 16 vCPUs (Intel Xeon), summing to 49 min.", "Our DFT code, r²SCAN single point with band energies, 5 runs (spin-polarised): from 22 s (28 atoms, 64 k-points, bands at 1 k-point) to 10 min (84 atoms, 18 k-points, bands at 22 k-points, cell with vacuum) on 16 vCPUs (Intel Xeon), summing to 29 min.", "Our DFT code, r²SCAN single point with band energies (28 atoms, 24 k-points, bands at 1 k-point, spin-polarised): 38 s on 4 vCPUs (Intel Xeon).", "Our DFT code, HSE06 single point with band energies (28 atoms, 24 k-points, bands at 3 k-points, spin-polarised): 1.9 min on 16 vCPUs (Intel Xeon).", "Our DFT code, HSE06 single point, 4 runs (56 atoms, spin-polarised, cell with vacuum): from 5.4 min (6 k-points) to 6.9 min (9 k-points) on 16 vCPUs, summing to 26 min.", "Together these used 38 vCPU-hours.", "These runs were for 5 cuts of its faces together."]}}